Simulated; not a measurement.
{"formula": "AcRhBr", "space_group": "R-3m", "property": "band gap", "method": {"name": "HSE06, without phonons or spin–orbit coupling, but for the values that name the coupling", "program": "dft", "known_error": "In our tests HSE06 closed several narrow gaps, of up to 0.3 eV, and an optical one of 0.75 eV. A zero can also be false where the real crystal has a lower symmetry."}, "notes": ["The calculation keeps the crystal's symmetry, so it could miss a gap that needs orbitals or charges to order, or atoms to pair."], "structure": {"cell": {"a": 4.416, "c": 32.294}, "sites": [["Rh", "6c", 0, 0, 0.1652], ["Ac", "6c", 0, 0, 0.4393], ["Br", "6c", 0, 0, 0.288]], "relaxed_in": "r²SCAN+rVV10", "starting_structure": "a calculated one from the Alexandria database"}, "values": {"band_gap_eV": 0.0, "band_gap_with_spin_orbit_eV": 0.0}, "ground_state": {"method": "r²SCAN+rVV10", "program": "dft", "energy_above_hull_meV_per_atom": 25, "band_gap_eV": 0.0, "band_gap_with_spin_orbit_eV": 0.0, "magnetic_order": "none"}, "notes_on_the_results": {"notes": ["The valence and conduction bands overlap, by at least 0.39 eV.", "When HSE06 is made self-consistent with spin–orbit coupling, any gap is still under 0.05 eV."]}, "run_times": {"this_property": ["HSE06 single point with band energies (6 atoms, 100 k-points, bands at 3 k-points): 27 s on 16 vCPUs (AMD EPYC).", "HSE06 single point (6 atoms, 100 k-points): 23 s on 16 vCPUs (Intel Xeon).", "HSE06+SOC single point with band energies (6 atoms, 100 k-points, bands at 2 k-points): 79 min on 32 vCPUs (Intel Xeon).", "Together these used 42 vCPU-hours."]}}